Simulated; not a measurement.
{"formula": "BaGe4O9", "space_group": "P321", "property": "point defect", "of": {"defect": "interstitial Ge"}, "method": {"name": "r²SCAN supercell at one k-point, searched from several starting structures in PBEsol, relaxed in VASP, given its energies by single points in our DFT code, corrected for its size, and set against HSE06's band edges", "program": "VASP 6.6.1 for the supercells' structures, with our DFT code for their energies, our DFT code for the band edges and the permittivity, and pydefect 0.10.1 for the correction", "known_error": "This sort of defect wasn't checked systematically, but donors' levels deeper than 0.1 eV were 0.4 eV from measured ones on average, and anion vacancies' 0.6 eV; formation energies were 0.5 eV off for Schottky and Frenkel pairs, nearly all in halides, and a like calculation of neutral oxygen vacancies was 0.8 eV off. All those tests but the oxygen vacancies' had VASP's energies for the supercells, and not our DFT code's. The cells weren't relaxed again in our DFT code, which would usually change the energies only slightly. A capture's relaxation and emission peak are more sensitive to that."}, "notes": ["Charges from +4 to 0 were calculated, in a supercell of 84 atoms whose images lie 9.5 Å apart. There, at one mean-value k-point, away from Γ, VASP relaxed 20 defect structures with PBEsol, and then, with r²SCAN, the best at each charge that the defect held. A relaxation stops, often at its first step in the second functional, once it is predicted to gain under 4 meV more in the first or 8 meV in the second, and that gain is counted. One that runs out of steps may have up to 50 meV left. The size correction (after Kumagai and Oba) uses a static permittivity of 9.8 to 12.0 by axis.", "The remaining notes are on the crystal's structure and ground state.", "The gap in r²SCAN is typically 20 to 30% too narrow, by our tests."], "caution": "Some of these results are doubtful; see the notes after them.", "values": {"host_band_gap_eV": 5.2, "stable_charges": null, "transition_levels": [{"charges": "+4/+2", "above_valence_band_eV": 2.33, "below_conduction_band_eV": 2.87}, {"charges": "+2/0", "above_valence_band_eV": null, "below_conduction_band_eV": null}], "formation_energy_with_fermi_level_at_valence_band_top_eV": {"+4": -8.8, "+3": -6.12, "+2": -4.14, "+1": null, "0": 4.02}, "formation_energy_with_fermi_level_in_mid_gap_eV": 1.06, "growth_for_these_energies": {"favours_the_defect": "most", "chemical_potentials_from_elements_at_0_K_eV": {"Ge": 0.0}, "in_equilibrium_with": ["elemental Ge"]}, "opposite_growth": {"chemical_potentials_from_elements_at_0_K_eV": {"Ge": -3.42}, "in_equilibrium_with": ["O₂ gas at 1000 K and 1 bar", "solid BaGeO₃ from OQMD"], "adds_to_formation_energy_eV": 3.42}, "capture_of_a_carrier": {"charge_before": 3, "captures": "hole", "zero_phonon_line_eV": 2.68, "relaxation_energy_eV": 1.86, "mean_phonon_energy_meV": 49, "huang_rhys_factor": 37.8, "classical_barrier_to_nonradiative_capture_eV": 0.09, "emission_peak_if_radiative_eV": 0.83, "emission_width_at_300_K_eV": 0.83}}, "structure": {"cell": {"a": 11.649, "c": 4.755}, "sites": [["Ba", "3e", 0.332, 0, 0], ["Ge", "1a", 0, 0, 0], ["Ge", "2d", "1/3", "2/3", 0.1011], ["Ge", "3f", 0.821, 0, 0.5], ["Ge", "6g", 0.1498, 0.6625, 0.5916], ["O", "3f", 0.5179, 0, 0.5], ["O", "6g", 0.0636, 0.1519, 0.2352], ["O", "6g", 0.1115, 0.7868, 0.6916], ["O", "6g", 0.182, 0.5885, 0.8753], ["O", "6g", 0.2501, 0.5137, 0.3256]], "relaxed_in": "r²SCAN", "starting_structure": "a calculated one from the Materials Project"}, "ground_state": {"method": "r²SCAN", "program": "our DFT code", "energy_above_hull_meV_per_atom": 0, "magnetic_order": "none"}, "notes_on_the_results": {"notes": ["Aligned by the mean electrostatic potential, HSE06's valence-band top lies 0.82 eV below r²SCAN's, and its conduction-band bottom 0.34 eV above r²SCAN's, whose gap is 4.04 eV with the supercell's settings. Unless it is said below, a deep level stays put while those edges move, so its depth changes by that edge's shift.", "The formation energies and levels are from single points in our DFT code with r²SCAN, at the same k-point, on the structures that VASP relaxed: the perfect cell's and the defect's at charges of +4, +3, +2, +1 and 0. The elements' energies are our DFT code's too, as the chemical potentials are. The structures, the spins, the orbitals that decide which states count and the relaxation that follows a capture are VASP's. So are r²SCAN's own gap and band edges above, and the energy by which the perfect crystal traps a carrier, which therefore compares only roughly with the energies here.", "The level (+4/+2) takes more than one electron at once (negative U), and there the charge +3 lies 0.35 eV higher. A charge between +2 and 0 may be stable too.", "At a charge of +2, it has 3 O at 1.93 to 2.33 Å. At a charge of +4, it has 5 O at 1.82 to 2.00 Å, and 9 O atoms have moved 0.6 to 0.8 Å off their sites. At a charge of 0, it has 2 O at 1.90 to 2.16 Å, and one O atom has moved 0.9 Å away from it.", "At a charge of +3 the defect can capture a hole from the valence-band top, which frees 2.68 eV. The atoms then move, by 4.8 amu^½ Å in mass-weighted distance, and give 1.86 eV to phonons, so the emission peaks at 0.83 eV. Of that relaxation, 0.42 eV is the correction for the cell's size, mostly for the ions' polarisation beyond it. The motion and its forces are only those within the cell. By the forces that set off that motion, the phonons' mean energy is 49 meV, and so the Huang–Rhys factor is 38. That makes the band 0.71 eV wide at half its height in the cold, and 0.83 eV at 300 K. The two states' parabolas cross 0.09 eV up, which is the classical barrier to capture without light. Any error in HSE06's gap passes into these energies. This capture is at the level (+4/+3), 2.68 eV above the valence-band top and 2.51 eV below the conduction-band bottom. That isn't among the levels above, since the state at a charge of +3 misses being stable by 0.35 eV where it comes nearest. In that state, with one unpaired electron and 76% of the atoms' spin on one Ge and two O, it has 4 O at 1.96 to 2.04 Å. Stiff modes rule the phonons' mean energy, so the Huang–Rhys factor is a lower bound. The hole is taken from its band's edge, though by this method it first traps itself in this crystal, by 0.97 eV, which would lower the zero-phonon line by as much. In our tests in GaN, this method's emission peaks were 0.15 to 0.9 eV too low.", "At a charge of +2 at least one starting structure didn't settle, or rearranged the whole cell, and is left out. No run was made at a negative charge, since the search stops where PBEsol shows no level of the defect's own for more electrons, so such a state isn't ruled out.", "O₂ is taken as no richer than at 1000 K and 1 bar, and all else is at 0 K. With the Fermi level near enough to the valence-band top its energy is below zero, so it would form until it had pushed the Fermi level back.", "The size correction reaches 2.6 eV, so the energy at a charge of +4 is less sure. Each charge's spin was chosen at a k-point that splits degenerate levels, and in PBEsol unless another came close there, so a higher one may be the true one. Only its likeliest places were calculated, so a lower one may have been missed. Only the nearest neighbours are listed, so longer bonds may be left out. HSE06 often makes so wide a gap too narrow, by a few tenths of an eV or, in the widest, by over 2 eV, so levels may lie further from one edge or both than is given, and one just inside the true gap may be missed. The edges' error also passes into the formation energies of charged states, and of those with a shallow or localised carrier.", "At some charges this defect may be lower with a carrier that traps itself beside it, since such a trap wasn't sought at every charge. So the values that this is likeliest to change aren't given, and the others are for the structures that were found.", "The remaining notes are on the crystal's structure and ground state.", "The crystal's relaxation began in space group P3 with 42 atoms in the primitive cell, and ended within 0.03 Å of the higher symmetry of space group P321."]}, "run_times": {"this_property": ["Our DFT code, r²SCAN single point, 7 runs: from 23 s (85 atoms, 1 k-point) to 75 s (84 atoms, 1 k-point) on 4 vCPUs, summing to 5.3 min.", "Our DFT code, r²SCAN single point (42 atoms, 81 k-points): 27 s on 16 vCPUs (AMD EPYC).", "Our DFT code, HSE06 single point with band energies (42 atoms, 16 k-points, bands at 2 k-points): 5.9 min on 16 vCPUs (AMD EPYC).", "Our DFT code, r²SCAN single point with band energies (42 atoms, 45 k-points, bands at 4 k-points): 21 s on 16 vCPUs (AMD EPYC).", "Our DFT code, r²SCAN DFPT Γ-point phonons, permittivity and Born charges with their ground state (42 atoms, 20 k-points, further k-points of its own for the field's response): 5.1 min on 16 vCPUs (AMD EPYC).", "pydefect, finite-size charge corrections, 21 runs: 2 to 3 s each on 4 vCPUs (AMD EPYC), summing to 45 s.", "Its runs, timed or not, include those on the perfect crystal, and any on an element, but not those behind its hull of competing phases."]}}